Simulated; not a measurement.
{"formula": "ScZrZn2", "space_group": "P4/mmm", "property": "optical response and colour of a metal", "method": {"name": "r²SCAN", "program": "dft", "known_error": "In our tests on 21 metals, its reflectance near 633 nm missed the measured one by 4 percentage points in the median, but by 19 to 28 in copper, TiN and AuAl₂, and in an earlier test by 38 in VN."}, "notes": ["The spectrum is that of independent particles, without local fields or spin–orbit coupling. The free electrons' damping isn't calculated, but taken as 0.1 eV. The transitions between bands are smeared by 0.1 eV, and their lifetimes, which would smooth peaks and dips, are left out.", "A reflectance is a flat surface's at normal incidence, and the colour is that of its mirror reflection in daylight. They and ε are means over polarisations. The film is free-standing and has that mean ε, and the sunlight is AM1.5G. The sphere is far smaller than the wavelength, and a value for a range is a mean over photon energy.", "These are the figures of the magnetic order that is given, and can change much with that order. The plasma energy and colour can be far off if the moments are false.", "The lowest plasmon is taken as the first energy at which ε₁ rises through zero with an ε₂ under 2, or under 5 if that zero is sharp. The strongest peak of energy loss can lie far higher. Over 8 eV ε₁ often grazes zero, so the plasmon can be many eV wide, and another zero could have counted. Its energy hasn't been tested against measurement."], "caution": "The crystal's structure or ground state is in some doubt; see the notes after the results.", "values": {"unscreened_plasma_energy_of_free_electrons_eV": 3.38, "least_unscreened_plasma_energy_over_polarisations_eV": 3.04, "polarisation_of_plasmon_and_onset": "across c", "lowest_plasmon_eV": 14.38, "interband_onset_eV": null, "reflectance_percent": {"450 nm": 51, "550 nm": 53, "633 nm": 53, "650 nm": 53}, "permittivity_at_633_nm": {"ε1": 3.7, "ε2": 23}, "interband_ε2": {"0.5 eV": 18, "0.75 eV": 19, "1 eV": 21, "1.25 eV": 23, "1.5 eV": 24, "2 eV": 22, "3 eV": 14, "5 eV": 6.1}, "colour_CIELAB": {"L*": 78, "a*": 0, "b*": 2, "C*": 2}, "sunlight_absorbed_by_an_opaque_piece_percent": 48, "daylight_through_a_10_nm_film_percent": 22, "width_of_hyperbolic_range_eV": 0.0, "absorption_of_a_small_sphere_in_water_um2_per_um3": {"400 to 700 nm": 14, "700 to 1350 nm": 4.6}, "mean_interband_ε2_from_800_to_2500_nm": 21}, "structure": {"cell": {"a": 3.295, "c": 6.776}, "sites": [["Sc", "1a", 0, 0, 0], ["Zr", "1b", 0, 0, 0.5], ["Zn", "2h", 0.5, 0.5, 0.243]], "relaxed_in": "r²SCAN", "starting_structure": "a calculated one from the Alexandria database"}, "ground_state": {"method": "r²SCAN", "program": "dft", "energy_above_hull_meV_per_atom": 7, "magnetic_order": "ferromagnetic", "kind_of_order_is_decided_in_this_method": false}, "notes_on_the_results": {"notes": ["The free electrons' plasma energy is 3.38 eV (3.5 across c and 3.0 along c). The plasmon is given for light polarised across c, where the crystal conducts best. That polarisation's ε₁ first rises through zero at 0.68 eV, but with an ε₂ of 23 that is too damped to count as a plasmon. The lowest zero that is sharp, or has little loss, is the plasmon at 14.38 eV.", "Up to 8 eV, the mean ε₂ of the transitions between bands has local peaks of 24 at 1.5 eV and 12 at 6.9 eV. For light polarised across c, the ε₂ of the transitions between bands is already over 1 at 0.3 eV, the lowest energy that is looked at, so no onset is given. A clear window, in which it stays under 1 just above the plasmon, is looked for only where the plasmon lies under 5 eV.", "The absorption of a small sphere of it in water has no strong, clear peak between 0.5 and 5 eV, but rises to 72 μm² per μm³ by 5 eV. The sphere's plasmon needs ε₁ near −3.5 and a small ε₂.", "From 4.90 eV to 5.28 eV, ε₁ is negative for one polarisation and positive for another, and that is the widest of several such stretches. But to count as hyperbolic it has to be larger in size than ε₂ in both, and no such range is 0.05 eV wide. Within that stretch it comes nearest at 5.18 eV, where ε is −0.86 + 5.3i across c and 0.89 + 5.8i along c.", "The remaining notes are on the crystal's structure and ground state.", "The magnetic order is undecided, since the lowest states are too close to rank with confidence. DFT often gives a metal weak moments that the real one lacks, so this one's may not be real."]}, "run_times": {"this_property": ["r²SCAN single point with independent-particle optics (4 atoms, 2,744 k-points, 58 bands, k·p interpolation between the k-points, spin-polarised): 1.7 min on 4 vCPUs (AMD EPYC)."]}}